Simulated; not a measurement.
{"formula": "BaZrV2O8", "space_group": "C2/m", "property": "effective masses", "method": {"name": "r²SCAN without spin–orbit coupling or phonons, as the bare bands' conductivity masses, averaged over each edge's carriers at 300 K", "program": "The DFT code and BoltzTraP2 26.3.1", "known_error": "In our tests against HSE06 with spin–orbit coupling, r²SCAN's mean masses were 8% off for the electrons of 12 semiconductors and 13% off for the holes of nine, which were mostly too light."}, "notes": ["A carrier's mass is the harmonic mean over directions.", "The distance to the next band is the least at one k-point, among the states within 0.1 eV of the edge.", "Coordinates of k are in the reciprocal axes of the conventional cell.", "The remaining notes are on the crystal's structure and ground state.", "In our tests on thirteen oxides of pentavalent V, the gap in r²SCAN was from 13% narrower than the measured one to 30% wider, and more often wider."], "structure": {"cell": {"a": 8.896, "b": 5.722, "c": 7.77, "beta": 92.94}, "sites": [["Ba", "2a", 0, 0, 0], ["Zr", "2c", 0, 0, 0.5], ["V", "4i", 0.3697, 0, 0.7194], ["O", "4i", 0.2276, 0, 0.565], ["O", "4i", 0.3062, 0, 0.9157], ["O", "8j", 0.024, 0.2472, 0.3037]], "relaxed_in": "r²SCAN", "starting_structure": "a calculated one from the Open Quantum Materials Database"}, "values": {"electron_mass_mₑ": 1.2, "electron_masses_by_direction_mₑ": {"along b": 0.77, "normal to the bc plane": 1.1, "along c": 3.7}, "electron_density_of_states_mass_mₑ": 1.4, "effective_density_of_conduction_states_at_300_K_per_cm3": 4e+19, "conduction_bottom_at": "Γ", "distance_to_the_next_conduction_band_eV": 0.38, "hole_mass_mₑ": 2.8, "hole_masses_by_direction_mₑ": {"along b": 1.4, "at 6° from [10−1]": 3.5, "at 14° from [101]": 11}, "hole_density_of_states_mass_mₑ": 4.2, "effective_density_of_valence_states_at_300_K_per_cm3": 2.2e+20, "valence_top_at": "near k = (0.17, 0, −0.37)", "distance_to_the_next_valence_band_eV": 0.02}, "ground_state": {"method": "r²SCAN", "program": "dft", "energy_above_hull_meV_per_atom": 0, "magnetic_order": "none"}, "run_times": {"this_property": ["r²SCAN single point with band energies, 2 runs (12 atoms, 48 k-points): 7 s (bands at 1 k-point) and 17 s (bands at 82 k-points) on 4 vCPUs (AMD EPYC).", "r²SCAN single point with band energies, 4 runs (12 atoms, 48 k-points): from 12 s (bands at 320 k-points) to 17 s (bands at 290 k-points) on 16 vCPUs (AMD EPYC), summing to 58 s.", "BoltzTraP2, band interpolation and Boltzmann transport (12 atoms, 7 bands, 597 irreducible k-points): 8 s on 4 vCPUs (AMD EPYC).", "Together these used 18 vCPU-minutes."]}}